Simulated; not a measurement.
{"formula": "Sr4BiPO", "space_group": "I4mm", "property": "surface energy and band edges", "of": {"face": "(1 0 1)", "terminations": ["Sr, with P at 0.83 Å beneath it as cut", "SrO, with Sr at 0.70 Å beneath it as cut"]}, "method": {"name": "r²SCAN+rVV10 on a slab", "program": "dft"}, "notes": ["The cut breaks 6.9 Sr–Bi (3.50 to 3.55 Å), 6.9 Sr–P (3.23 to 3.49 Å) and 2.3 Sr–O (2.45 Å) bonds per nm², for the two new faces together.", "The slab's two sides differ, so its energy and stress are their means, and any pair of numbers is in the order of the terminations.", "The slab is bare and stoichiometric. A learned potential (PET-OMat) chose its cut.", "The values leave out spin–orbit coupling.", "The remaining notes are on the crystal's structure and ground state.", "Without spin–orbit coupling, the gap in r²SCAN+rVV10 of a compound of Pb, Bi or Po can be far wider than the real one, as it is in PbTe and Bi₂Te₃.", "With spin–orbit coupling a gap in r²SCAN+rVV10 is usually too narrow, so it needn't be nearer the real one than the gap without."], "caution": "Some of these results are doubtful; see the notes after them.", "structure": {"cell": {"a": 4.863, "c": 17.161}, "sites": [["Sr", "2a", 0, 0, 0], ["Sr", "2a", 0, 0, 0.3554], ["Sr", "4b", 0, 0.5, 0.1578], ["Bi", "2a", 0, 0, 0.8043], ["P", "2a", 0, 0, 0.5336], ["O", "2a", 0, 0, 0.142]], "relaxed_in": "r²SCAN+rVV10", "starting_structure": "a calculated one from the Alexandria database", "slab": {"atoms": 35, "thickness_A": 23.4, "surface_cell": {"a": 4.86, "b": 9.24, "gamma": 105.3}}}, "values": {"mean_surface_energy_J_per_m2": null, "ionisation_energy_eV": null, "electron_affinity_eV": null}, "ground_state": {"method": "r²SCAN+rVV10", "program": "dft", "energy_above_hull_meV_per_atom": 3, "magnetic_order": "none"}, "notes_on_the_results": {"notes": ["Those differ slightly, which adds to the error of any difference between the runs, and can by itself fail a check.", "As cut, the slab has an electric field inside, from a polar cut or from charge that passes between its sides, and it wasn't relaxed. Another termination of this face needn't have one. Such a field tilts a slab's levels, and makes its energy depend on its thickness. So its figures are unreliable, and none is given as a value."], "on_the_method": {"known_error": "None applies, since it gives no value."}}, "run_times": {"this_property": ["The learned potential PET-OMat, first guess at the structure, which DFT may not use (7 atoms): 6 s on 4 vCPUs (AMD EPYC).", "The learned potential PET-OMat, screening and relaxations of candidate slabs, 5 runs (at most 128 atoms): from 30 s (1 face) to 2.2 min (13 faces) on 16 vCPUs, summing to 4.8 min.", "r²SCAN+rVV10 single point (21 atoms, 25 k-points, cell with vacuum): 89 s on 4 vCPUs (AMD EPYC).", "r²SCAN+rVV10 single point (21 atoms, 144 k-points, cell with vacuum): 89 s on 16 vCPUs (AMD EPYC).", "r²SCAN+rVV10 single point, 6 runs: from 9 s (7 atoms, 63 k-points) to 30 s (28 atoms, 4 k-points, cell with vacuum) on 4 vCPUs (AMD EPYC), summing to 1.7 min.", "r²SCAN+rVV10 single point, 16 runs: from 20 s (28 atoms, 9 k-points, cell with vacuum) to 6.7 min (84 atoms, 30 k-points, cell with vacuum) on 16 vCPUs, summing to 23 min.", "r²SCAN+rVV10 relaxation in a fixed cell, 5 runs (cell with vacuum, 6 steps): from 28 s (28 atoms, 6 k-points) to 2.4 min (56 atoms, 24 k-points) on 16 vCPUs (AMD EPYC), summing to 5.0 min.", "r²SCAN+rVV10 single point with band energies (42 atoms, 9 k-points, bands at 17 k-points, cell with vacuum): 81 s on 16 vCPUs (AMD EPYC).", "r²SCAN+rVV10 single point with band energies, 2 runs (7 atoms, bands at 1 k-point): 8 s (75 k-points) and 9 s (72 k-points) on 4 vCPUs (AMD EPYC).", "HSE06 single point (7 atoms, 72 k-points): 12 s on 16 vCPUs (AMD EPYC).", "HSE06 single point, 2 runs (cell with vacuum): 45 s (28 atoms, 4 k-points) and 3.4 min (35 atoms, 10 k-points) on 16 vCPUs (AMD EPYC).", "Together these used 11 vCPU-hours.", "These runs were for 6 cuts of its faces together."]}}